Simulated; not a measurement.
{"material": "amorphous SiO₂/largely crystalline HfO₂ with an oxide layer of 75% Li and 25% Y", "family": "dipole layers between amorphous silica and largely crystalline hafnia", "design": {"dopant": "Y", "codopant": "Li", "share": 75}, "added_cations_1e14_per_cm2": {"Li": 5.44, "Y": 1.81}, "method": "Learned potentials made this structure. NEP89 quenched the two films, and PET-MAD relaxed them, and then, with every mass set to 25 u, melted the middle of the stack at 5000 K, held it at 3200 K for 4.5 ps, cooled it to 1400 K in 9 ps and then to 100 K, and relaxed it. r²SCAN at 500 eV (PAW, Γ point, dipole correction) then relaxed it for up to 12 steps, towards 0.12 eV/Å. Atoms tagged 0 stayed where the potentials put them, and those tagged 2 moved as one body. The undoped stacks' and crystalline oxides' values were calculated beforehand in the DFT code, with the same PAW files. A threshold shift is the vacuum step of a blank, which is the same stack with a layer of HfO₂, less this stack's.", "check_against_measurements": "This method missed its check: for six elements, differences between mean shifts were 0.32 V off, where 0.25 was allowed and predicting no change gives 0.44. That supports a large change's direction, and not its size. The other quantities are unchecked. No measured shift was compared for Li. Measured with Y alone, in other stacks: −0.14 V for 0.1 nm of its oxide, and −0.22 V for 0.7 nm (Zheng et al., IEEE Transactions on Electron Devices, 2022).", "limits": "There is no silicon channel, gate metal or fixed charge, and the layer was put at the interface by hand. The potentials have no explicit long-range electrostatics. PET-MAD's energies favour large dipoles more than r²SCAN's do, so it probably exaggerates differences between layers. The slab's free faces can set its gap. The melt's height is fixed by an assumed volume for each oxide, which the added thickness mostly repeats.", "note": "This is one small glass. Its step scatters from glass to glass by 0.6 to 1.2 V, depending on the layer, so only the mean of many is a prediction. A state's shares are as the DFT code divides it among the atoms, and another division would give other shares.", "zero_of_the_shifts": "The blank only adds HfO₂ to HfO₂, which should shift nothing, yet its vacuum step lies 0.26 ± 0.05 V from that of the stack with no layer, for an unknown cause. So the zero of these shifts is unsure by about that much, and those from the blank were mostly more negative than the measured ones.", "threshold_shift_of_all_cells_V": {"mean": -0.751, "standard_error": 0.082, "cells": 127, "mean_from_the_stack_with_no_layer": -0.49}, "r2SCAN": {"vacuum_step_hafnia_less_silica_eV": -0.875, "slab_gap_eV": 4.539, "highest_filled_state_shares": {"Si": 0.03, "O": 0.94, "Hf": 0.0, "Li": 0.02, "Y": 0.0}, "lowest_empty_state_shares": {"Si": 0.0, "O": 0.4, "Hf": 0.59, "Li": 0.0, "Y": 0.0}, "threshold_shift_V": -0.966, "largest_force_left_eV_per_angstrom": 0.104, "dopants": {"Li": {"effective_coordination_number": 2.91, "oxygen_bond_angstrom": 1.925, "share_of_its_oxygens_on_Si": 0.86, "share_of_its_oxygens_on_Hf": 0.43}, "Y": {"effective_coordination_number": 4.43, "oxygen_bond_angstrom": 2.215, "share_of_its_oxygens_on_Si": 0.8, "share_of_its_oxygens_on_Hf": 0.2}}, "Si_O_Si_bridges": 41, "oxygens_on_one_Si": 14, "O_O_bonds": 0}, "structure_from_the_learned_potentials": {"cell_angstrom": [10.5, 10.5, 28.0], "elements": "Si O O O O Si Si O O O Si O Si O O Si Si O Si Si O O O O O O O Si O O Si O O O O O O O Si O Si Si O O Si O Si O O O O Si O O O O Si O O O Si O O Si O O Si O O Si Si Si O O O O Hf O O Hf Hf O O O O O Hf O O O O O Hf O O O Hf O O O O O O Hf O O Hf Hf Hf O O O O O Hf O O Hf Hf Hf O O Hf O O Hf O O O O Hf Hf O O Hf O Hf O Hf Hf O Hf Hf O O Li O O O Li O O Li Y Li Li Li Y", "tags": "11111010010010001101010101001101001111001001101010010010000111100101101111211121121112111212112221221111212212122111111222222121212211222212222211111111111111", "positions_angstrom": [[7.616, 3.371, 12.796], [5.48, 0.116, 17.257], [4.064, 8.119, 12.005], [4.85, 9.176, 14.194], [8.839, 4.342, 13.478], [1.683, 9.349, 5.992], [9.161, 6.797, 9.705], [3.358, 4.165, 8.588], [4.925, 0.256, 5.75], [6.775, 7.143, 14.589], [9.61, 0.079, 6.177], [5.833, 0.377, 8.217], [10.452, 3.908, 13.617], [0.012, 7.313, 8.869], [5.95, 8.423, 5.421], [5.747, 9.278, 8.487], [7.758, 2.082, 10.13], [0.828, 5.006, 12.755], [7.364, 8.308, 6.265], [4.675, 1.752, 11.157], [2.105, 6.207, 7.836], [6.301, 4.234, 13.302], [8.967, 1.576, 5.999], [8.292, 7.991, 10.411], [4.511, 8.769, 7.541], [5.723, 8.871, 9.999], [7.072, 8.589, 7.848], [4.584, 9.181, 5.947], [8.666, 0.904, 10.722], [1.267, 9.774, 12.965], [1.116, 0.447, 8.298], [0.309, 2.427, 13.176], [8.209, 4.13, 6.689], [3.106, 8.949, 5.269], [6.581, 9.118, 12.255], [0.308, 10.038, 15.381], [6.14, 1.792, 10.44], [4.506, 0.288, 11.939], [8.014, 2.541, 6.921], [8.266, 6.064, 8.589], [6.04, 8.457, 15.116], [0.682, 6.831, 7.464], [0.907, 7.991, 6.386], [1.124, 10.428, 9.829], [4.964, 9.386, 12.585], [1.533, 2.036, 8.282], [6.794, 8.114, 10.972], [8.243, 2.182, 8.493], [1.516, 4.997, 10.167], [2.145, 10.183, 7.304], [6.48, 2.259, 6.513], [0.004, 9.359, 13.932], [10.131, 0.107, 7.734], [10.202, 5.732, 6.808], [4.37, 2.855, 12.319], [7.892, 6.78, 6.096], [8.597, 5.654, 7.039], [3.987, 2.076, 7.323], [8.492, 9.428, 5.857], [9.682, 5.869, 10.899], [4.668, 4.136, 13.332], [3.781, 6.38, 9.974], [7.936, 3.395, 11.146], [5.31, 1.259, 6.954], [0.48, 10.253, 5.298], [3.568, 1.924, 9.964], [3.064, 2.584, 8.521], [9.297, 10.168, 13.199], [6.103, 6.678, 11.251], [2.675, 5.5, 9.156], [4.472, 6.605, 11.43], [0.761, 5.835, 11.361], [8.984, 0.262, 17.183], [3.776, 2.723, 18.686], [2.009, 9.285, 20.917], [7.186, 7.928, 18.658], [7.367, 9.547, 17.394], [7.152, 9.616, 15.371], [9.008, 9.285, 20.915], [3.741, 9.451, 17.467], [2.03, 6.776, 18.515], [3.76, 8.959, 22.73], [2.047, 8.258, 17.057], [1.994, 2.922, 16.882], [10.243, 7.772, 14.122], [2.005, 1.313, 20.715], [0.315, 4.111, 17.23], [0.238, 5.398, 18.889], [3.77, 5.389, 18.958], [5.508, 4.034, 20.915], [7.271, 5.418, 19.07], [9.009, 4.037, 20.919], [5.491, 6.742, 18.563], [3.842, 7.943, 18.806], [3.758, 1.266, 22.67], [0.257, 6.518, 22.68], [3.76, 10.398, 21.199], [0.281, 4.398, 15.138], [7.259, 6.517, 22.675], [2.01, 4.037, 20.914], [0.263, 7.899, 18.8], [7.276, 0.221, 19.096], [3.721, 0.18, 19.103], [5.519, 1.584, 18.616], [0.261, 3.707, 22.729], [8.824, 5.56, 16.924], [5.508, 7.813, 22.305], [0.258, 10.4, 21.2], [7.24, 4.116, 17.491], [7.257, 3.707, 22.731], [0.313, 0.17, 19.004], [0.258, 8.961, 22.728], [9.006, 1.313, 20.719], [0.308, 2.709, 18.778], [3.848, 4.109, 17.122], [7.265, 2.724, 18.944], [7.589, 1.895, 13.364], [9.041, 1.631, 18.633], [9.02, 6.838, 18.547], [9.008, 7.813, 22.306], [9.01, 6.564, 20.721], [3.76, 6.517, 22.677], [5.508, 2.562, 22.305], [5.506, 1.312, 20.719], [0.258, 1.267, 22.672], [2.041, 1.608, 18.579], [7.257, 8.958, 22.73], [5.332, 8.182, 16.615], [5.506, 6.56, 20.722], [2.169, 0.27, 17.062], [9.009, 2.562, 22.305], [2.008, 7.814, 22.309], [8.98, 3.049, 17.068], [2.112, 5.451, 16.948], [0.259, 5.152, 21.206], [5.51, 9.284, 20.913], [3.759, 5.151, 21.204], [7.259, 1.266, 22.676], [0.288, 9.42, 17.326], [7.259, 5.149, 21.204], [2.007, 6.564, 20.724], [2.009, 2.562, 22.301], [7.26, 10.4, 21.202], [3.758, 3.708, 22.729], [4.092, 5.477, 12.511], [1.48, 1.071, 15.415], [3.919, 4.148, 14.782], [5.628, 2.925, 16.998], [9.062, 8.201, 16.946], [2.133, 5.113, 14.896], [5.569, 5.414, 17.071], [1.382, 7.281, 11.414], [1.191, 8.572, 10.117], [8.781, 6.482, 14.882], [8.223, 0.606, 14.624], [7.778, 0.3, 12.326], [2.203, 8.262, 12.639], [0.123, 0.754, 11.736]]}, "structure_after_r2SCAN": {"cell_angstrom": [10.5, 10.5, 28.0], "elements": "Si O O O O Si Si O O O Si O Si O O Si Si O Si Si O O O O O O O Si O O Si O O O O O O O Si O Si Si O O Si O Si O O O O Si O O O O Si O O O Si O O Si O O Si O O Si Si Si O O O O Hf O O Hf Hf O O O O O Hf O O O O O Hf O O O Hf O O O O O O Hf O O Hf Hf Hf O O O O O Hf O O Hf Hf Hf O O Hf O O Hf O O O O Hf Hf O O Hf O Hf O Hf Hf O Hf Hf O O Li O O O Li O O Li Y Li Li Li Y", "tags": "11111010010010001101010101001101001111001001101010010010000111100101101111211121121112111212112221221111212212122111111222222121212211222212222211111111111111", "positions_angstrom": [[7.79, 3.325, 12.738], [5.826, 0.062, 16.947], [4.128, 8.081, 11.985], [4.984, 9.144, 14.147], [9.002, 4.287, 13.424], [1.683, 9.349, 5.992], [9.171, 6.805, 9.692], [3.358, 4.165, 8.588], [4.925, 0.256, 5.75], [6.992, 7.095, 14.284], [9.61, 0.079, 6.177], [5.833, 0.377, 8.217], [10.617, 3.867, 13.522], [0.012, 7.313, 8.869], [5.95, 8.423, 5.421], [5.747, 9.278, 8.487], [7.795, 2.033, 10.107], [0.942, 4.947, 12.618], [7.364, 8.308, 6.265], [4.71, 1.729, 11.111], [2.105, 6.207, 7.836], [6.449, 4.178, 13.148], [8.967, 1.576, 5.999], [8.329, 8.018, 10.382], [4.511, 8.769, 7.541], [5.731, 8.874, 9.995], [7.072, 8.589, 7.848], [4.584, 9.181, 5.947], [8.654, 0.81, 10.664], [1.419, 9.749, 12.619], [1.116, 0.447, 8.298], [0.463, 2.375, 13.115], [8.209, 4.13, 6.689], [3.106, 8.949, 5.269], [6.629, 9.114, 12.209], [0.662, 10.016, 15.087], [6.175, 1.818, 10.421], [4.553, 0.273, 11.904], [8.014, 2.541, 6.921], [8.266, 6.064, 8.589], [6.298, 8.398, 14.879], [0.682, 6.831, 7.464], [0.907, 7.991, 6.386], [1.156, 10.414, 9.8], [5.01, 9.37, 12.534], [1.533, 2.036, 8.282], [6.832, 8.116, 10.93], [8.243, 2.182, 8.493], [1.474, 4.934, 10.072], [2.145, 10.183, 7.304], [6.48, 2.259, 6.513], [0.246, 9.331, 13.679], [10.131, 0.107, 7.734], [10.202, 5.732, 6.808], [4.42, 2.828, 12.267], [7.892, 6.78, 6.096], [8.597, 5.654, 7.039], [3.987, 2.076, 7.323], [8.492, 9.428, 5.857], [9.696, 5.895, 10.901], [4.828, 4.107, 13.211], [3.817, 6.35, 9.941], [8.091, 3.337, 11.093], [5.31, 1.259, 6.954], [0.48, 10.253, 5.298], [3.585, 1.899, 9.943], [3.064, 2.584, 8.521], [9.462, 10.106, 13.068], [6.162, 6.667, 11.165], [2.675, 5.5, 9.156], [4.538, 6.587, 11.371], [0.795, 5.808, 11.272], [9.299, 0.225, 16.829], [4.116, 2.676, 18.4], [2.36, 9.255, 20.596], [7.545, 7.894, 18.373], [7.702, 9.492, 17.099], [7.435, 9.533, 15.08], [9.358, 9.255, 20.594], [4.079, 9.412, 17.156], [2.373, 6.762, 18.22], [4.11, 8.929, 22.409], [2.388, 8.217, 16.742], [2.311, 2.884, 16.621], [10.581, 7.732, 13.862], [2.355, 1.283, 20.394], [0.652, 4.066, 17.013], [0.562, 5.374, 18.623], [4.119, 5.369, 18.66], [5.859, 4.004, 20.594], [7.611, 5.378, 18.762], [9.36, 4.007, 20.598], [5.832, 6.713, 18.253], [4.171, 7.917, 18.506], [4.108, 1.236, 22.349], [0.608, 6.488, 22.359], [4.11, 10.368, 20.878], [0.56, 4.401, 14.978], [7.609, 6.487, 22.354], [2.36, 4.007, 20.593], [0.592, 7.87, 18.473], [7.63, 0.182, 18.775], [4.06, 0.141, 18.779], [5.858, 1.542, 18.295], [0.612, 3.677, 22.408], [9.12, 5.523, 16.649], [5.858, 7.783, 21.984], [0.608, 10.37, 20.879], [7.574, 4.066, 17.191], [7.608, 3.678, 22.41], [0.648, 0.126, 18.674], [0.608, 8.931, 22.408], [9.356, 1.284, 20.398], [0.639, 2.655, 18.521], [4.178, 4.077, 16.869], [7.602, 2.678, 18.636], [7.792, 1.86, 13.326], [9.375, 1.579, 18.314], [9.351, 6.796, 18.253], [9.358, 7.784, 21.985], [9.36, 6.535, 20.4], [4.11, 6.487, 22.356], [5.858, 2.532, 21.984], [5.856, 1.282, 20.398], [0.608, 1.237, 22.351], [2.381, 1.562, 18.271], [7.607, 8.928, 22.409], [5.694, 8.094, 16.406], [5.856, 6.53, 20.401], [2.516, 0.234, 16.738], [9.359, 2.532, 21.984], [2.358, 7.784, 21.988], [9.326, 3.002, 16.784], [2.428, 5.422, 16.693], [0.609, 5.122, 20.885], [5.86, 9.254, 20.592], [4.11, 5.121, 20.883], [7.61, 1.236, 22.355], [0.643, 9.379, 17.012], [7.609, 5.119, 20.883], [2.358, 6.535, 20.404], [2.359, 2.532, 21.98], [7.61, 10.37, 20.881], [4.109, 3.678, 22.408], [4.204, 5.444, 12.444], [1.808, 1.065, 15.123], [4.135, 4.128, 14.671], [5.958, 2.877, 16.698], [9.394, 8.141, 16.605], [2.379, 5.107, 14.732], [5.91, 5.368, 16.778], [1.509, 7.203, 11.292], [1.261, 8.608, 10.178], [9.04, 6.566, 14.696], [8.586, 0.605, 14.554], [7.871, 0.226, 12.328], [2.267, 8.126, 12.599], [0.159, 0.794, 11.61]]}, "run_times": ["melt and quench of 2 cells with the learned potential PET-MAD, 64 runs (158 atoms): 1,985 to 5,179 s each on 4 vCPUs (AMD EPYC, Intel Xeon).", "r²SCAN relaxation, 127 runs (158 atoms): 90 to 595 s each on 16 vCPUs (AMD EPYC, Intel Xeon).", "HSE06 single point, 4 runs (158 atoms): 403 to 1,016 s each on 16 vCPUs (AMD EPYC, Intel Xeon)."]}